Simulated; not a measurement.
{"formula": "MgZn4O5", "space_group": "P3m1", "property": "point defect", "of": {"defect": "interstitial Zn"}, "method": {"name": "HSE06 supercell at one k-point, with the atoms held where r²SCAN left them after a search in PBEsol, and corrected for its size", "program": "VASP 6.6.1, with our DFT code for the band gap and the permittivities, and pydefect 0.10.1 for the correction"}, "notes": ["Charges from +2 to 0 were calculated, in a supercell of 180 atoms whose images lie 9.7 Å apart. There, at one mean-value k-point, away from Γ, VASP relaxed six defect structures with PBEsol, and then, with r²SCAN, the best at each charge that the defect held. A relaxation stops, often at its first step in the second functional, once it is predicted to gain under 4 meV more in the first or 8 meV in the second, and that gain is counted. One that runs out of steps may have up to 50 meV left. The size correction (after Kumagai and Oba) uses a static permittivity of 8.1 to 8.7 by axis.", "Each charge's spin was chosen at a k-point that splits degenerate levels, and in PBEsol unless another came close there, so a higher one may be the true one. Only its likeliest places were calculated, so a lower one may have been missed. Only the nearest neighbours are listed, so longer bonds may be left out.", "The remaining notes are on the crystal's structure and ground state.", "The gap of an oxide of Zn, Cd, In or tetravalent Sn in r²SCAN is often half the real one."], "caution": "Some of these results are doubtful; see the notes after them.", "structure": {"cell": {"a": 3.245, "c": 25.895}, "sites": [["Mg", "1a", 0, 0, 0], ["Mg", "1a", 0, 0, 0.1993], ["Zn", "1a", 0, 0, 0.3981], ["Zn", "1a", 0, 0, 0.5985], ["Zn", "1a", 0, 0, 0.799], ["Zn", "1b", "1/3", "2/3", 0.0984], ["Zn", "1b", "1/3", "2/3", 0.2978], ["Zn", "1b", "1/3", "2/3", 0.4983], ["Zn", "1b", "1/3", "2/3", 0.6988], ["Zn", "1b", "1/3", "2/3", 0.8992], ["O", "1a", 0, 0, 0.1229], ["O", "1a", 0, 0, 0.3215], ["O", "1a", 0, 0, 0.522], ["O", "1a", 0, 0, 0.7224], ["O", "1a", 0, 0, 0.9235], ["O", "1b", "1/3", "2/3", 0.0221], ["O", "1b", "1/3", "2/3", 0.2214], ["O", "1b", "1/3", "2/3", 0.4218], ["O", "1b", "1/3", "2/3", 0.6222], ["O", "1b", "1/3", "2/3", 0.8227]], "relaxed_in": "r²SCAN", "starting_structure": "a calculated one from the Materials Project"}, "values": {"host_band_gap_eV": 2.73, "stable_charges": [2, 1, 0], "further_charges_may_be_stable": true, "transition_levels": [{"charges": "+2/+1", "above_valence_band_eV": null, "below_conduction_band_eV": null}, {"charges": "+1/0", "above_valence_band_eV": null, "below_conduction_band_eV": null}]}, "ground_state": {"method": "r²SCAN", "program": "our DFT code", "energy_above_hull_meV_per_atom": 22, "magnetic_order": "none"}, "notes_on_the_results": {"notes": ["VASP then ran HSE06 on two of the defect's structures and on the perfect cell, with the atoms held. Those are the states that were stable in r²SCAN or might become so, and the hybrid hasn't tested any other charge. The valence-band top is the perfect cell's highest level, moved by r²SCAN's step from its k-point to the true top, and the gap of 2.7 eV is HSE06's by our DFT code.", "A carrier that is widely spread in r²SCAN isn't shown to be localised in the hybrid. In so small a cell its exchange with itself and the size correction then make its level too deep, so that isn't settled.", "As the Fermi level rises through the gap, the defect's charge goes from +2 to +1, then 0. (+2/+1) isn't settled, and came out 2.56 eV above the valence-band top and 0.16 eV below the conduction-band bottom. (+1/0) isn't settled: at a charge of 0, a further electron may well be held like the one before it, but this method can't show by how much. It isn't known whether the defect can turn negative.", "Counting from the valence-band top, the study from r²SCAN's energies, in the same gap, has (+2/+1) not settled; (+1/0) not settled. Not all of that study's levels are settled.", "At a charge of +2, it has 6 O at 2.00 to 2.43 Å and 2 Zn at 2.44 Å. At a charge of +1, with one unpaired electron, it has 6 O at 2.02 to 2.45 Å and 3 Zn at 2.42 Å.", "Not every starting structure settled in the search for a distortion that traps an electron at a charge of +2, so a lower state at a charge of +1 may have been missed.", "HSE06 often makes so wide a gap too narrow, by a few tenths of an eV or, in the widest, by over 2 eV, so levels may lie further from one edge or both than is given, and one just inside the true gap may be missed."], "on_the_method": {"known_error": "This sort of defect wasn't checked systematically, but donors' levels deeper than 0.1 eV were 0.3 eV from measured ones on average, and anion vacancies' 0.5 eV."}}, "run_times": {"this_property": ["Our DFT code, r²SCAN single point (20 atoms, 49 k-points): 9 s on 4 vCPUs (AMD EPYC).", "Our DFT code, HSE06 single point (20 atoms, 144 k-points): 2.2 min on 16 vCPUs (AMD EPYC).", "Our DFT code, r²SCAN single point with band energies (20 atoms, 144 k-points, bands at 4 k-points): 19 s on 4 vCPUs (AMD EPYC).", "Our DFT code, r²SCAN DFPT Γ-point phonons, permittivity and Born charges with their ground state (20 atoms, 144 k-points, further k-points of its own for the field's response): 92 s on 16 vCPUs (AMD EPYC).", "pydefect, finite-size charge corrections, 8 runs: 2 to 5 s each on 4 vCPUs, summing to 28 s.", "Its runs, timed or not, include those on the perfect crystal, and the semilocal search for the defect's structures."]}}